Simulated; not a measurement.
{"formula": "Fe3NiAs2", "space_group": "Pmc2_1", "property": "magnetic ground state among collinear orders", "method": {"name": "r²SCAN", "program": "dft", "known_error": "On metals of V to Ni other than oxides and halides in our tests, it told rightly whether a magnet has a net moment or is an antiferromagnet in 82 of 96, made strong magnets' net moments 14% too large on average, and gave moments to 13 of 22 that have no magnetic order. Its competing phases and elements may have used any of our builds. Put on one zero, their energies agreed within 0.13 meV per atom in nine of ten, but about one magnetic run in fifty ended in another state."}, "notes": ["The moments are spins alone, and a site's is that within a sphere whose radius is about 0.4 of its atom's shortest bond.", "A label such as Fe1 counts that element's sites, in the structure's order.", "r²SCAN puts the magnetic metals Cr, Fe and Co too low in energy beside many of their compounds, so one that has been made can seem unstable, most of all where that element is among its competing phases.", "Plain r²SCAN's moments in the antiferromagnetic metals that we tested were about right where the measured ones are large, but 1 to 2 μB too high where those are about 2 μB or less. Plain r²SCAN also gives moments, small or large, to many metals that have no magnetic order."], "caution": "Some of these results are doubtful; see the notes after them.", "values": {"magnetic_order": "antiferromagnetic", "kind_of_order_is_decided_in_this_method": true, "net_moment_μB_per_formula_unit": 0.0, "site_moments_μB": {"Fe1": [2.92, -2.92], "Fe2": [2.78, -2.78], "Fe3": [2.74, -2.74]}, "list_of_orders": [{"order": "the ground state's order (spins opposed in none of the Fe1–Fe3 pairs at 2.54 Å, none of the Fe2–Fe3 pairs at 2.56 Å, none of the Fe1–Fe3 pairs at 2.75 Å and all of the Fe2–Fe2 pairs at 4.01 Å)", "energy_meV_per_magnetic_atom": -11.5}, {"order": "parallel spins", "energy_meV_per_magnetic_atom": 0}, {"order": "spins opposed in none of the Fe1–Fe3 pairs at 2.54 Å, none of the Fe2–Fe3 pairs at 2.56 Å, all of the Fe1–Fe3 pairs at 2.75 Å and all of the Fe2–Fe2 pairs at 4.01 Å", "energy_meV_per_magnetic_atom": 25}, {"order": "spins opposed in all of the Fe1–Fe3 pairs at 2.54 Å, none of the Fe2–Fe3 pairs at 2.56 Å, none of the Fe1–Fe3 pairs at 2.75 Å and all of the Fe2–Fe2 pairs at 4.01 Å", "energy_meV_per_magnetic_atom": 105}]}, "structure": {"cell": {"a": 3.444, "b": 7.278, "c": 6.559}, "sites": [["Fe", "2a", 0, 0.0192, -0.008], ["Fe", "2a", 0, 0.341, 0.5], ["Fe", "2b", 0.5, 0.1551, 0.7021], ["Ni", "2b", 0.5, 0.4861, 0.2393], ["As", "2a", 0, 0.3442, 0.8927], ["As", "2b", 0.5, 0.1693, 0.3027]], "relaxed_in": "r²SCAN", "starting_structure": "a guess, made by putting other elements into another crystal's structure, and relaxing or resizing it with learned potentials"}, "ground_state": {"method": "r²SCAN", "program": "dft", "energy_above_hull_meV_per_atom": 124}, "notes_on_the_results": {"notes": ["By their coarse meshes of k-points, the list's energies can be several meV off.", "The crystal's relaxation moved far from the starting structure.", "Spins are parallel out to 3.99 Å, and opposed in all of the Fe2–Fe2 pairs at 4.01 Å and in none of the Fe1–Fe2 pairs at 4.07 Å.", "This is the lowest state found from 71 collinear starts. The list's distances and energies, per Fe, are from rougher runs with fewer k-points, on one structure close to the final one. With the two compared states relaxed and with the full k-points, this state lies 9.5 meV per Fe below parallel spins. The list leaves out further states, from +56 up."]}}